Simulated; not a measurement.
{"formula": "RuP2", "space_group": "Pnnm", "property": "relaxed structure and ground state", "method": {"name": "BEEF-vdW", "program": "VASP 6.6.1", "in_general": "The crystal is relaxed with density functional theory in VASP, a plane-wave PAW code, using BEEF-vdW, a nonlocal van der Waals functional that was trained on molecules, solids and surfaces, with spin. DFT starts from a learned potential's guess (PET-MAD or PET-OMat) where that lies near the starting structure, and from the starting structure too where the guess goes far. A few collinear magnetic orders are tried wherever a moment survives, and the relaxation keeps the starting symmetry unless such an order lowers it. All this is at 0 K, for perfectly ordered crystals, without zero-point energy, spin–orbit coupling or a Hubbard U. VASP gives the energies, forces and stresses, and our own optimiser moves the atoms and the cell, with the stress corrected for the finite cutoff."}, "values": {"volume_Å3_per_atom": 14.79, "density_g_per_cm3": 6.1, "formation_energy_eV_per_atom": -0.571, "band_gap_eV": 0.49, "least_direct_gap_eV": 0.96, "magnetic_order": "none"}, "structure": {"cell": {"a": 5.147, "b": 5.936, "c": 2.905}, "sites": [["Ru", "2a", 0, 0, 0], ["P", "4g", 0.1613, 0.3735, 0]], "relaxed_in": "BEEF-vdW", "starting_structure": "a measured one from the Crystallography Open Database", "before_relaxation": {"space_group": "Pnnm", "cell": {"a": 5.117, "b": 5.892, "c": 2.871}, "sites": [["Ru", "2a", 0, 0, 0], ["P", "4g", 0.1617, 0.3727, 0]]}}, "measured": ["Measured at an unlisted temperature: a = 5.117 Å, b = 5.892 Å and c = 2.871 Å (Acta Chemica Scandinavica A 31, 253, 1977; COD 9009913). The relaxed volume is 2.5% larger. In the measured cell, the relaxed fractional coordinates put every atom within 0.01 Å of its measured place."], "notes_on_the_results": {"notes": ["Relaxed RuP₂: space group Pnnm, 6 atoms in the primitive cell, 14.79 Å³ per atom, 6.10 g/cm³", "Neighbours: Ru has 6 P (2 at 2.37 and 4 at 2.39 Å) and 2 Ru at 2.90 Å [RuP₆ octahedron, angles 75 to 105°]. P has 1 P at 2.24 Å and 3 Ru (1 at 2.37 and 2 at 2.39 Å).", "Formation energy: −0.571 eV per atom, from hcp Ru (space group P6_3/mmc) and black P (space group Cmce; measured enthalpies start from red P or else from white P, which lies higher).", "Magnetism: no moments survive from a start with parallel spins.", "Band gap (BEEF-vdW): 0.49 eV, indirect, from a point near k = (0.5, 0.5, 0.14) to a point near k = (0, 0, 0.22). The least direct gap is 0.96 eV, at a point near k = (0, 0.25, 0.24). Here k is in the reciprocal axes of the conventional cell."]}, "run_times": {"this_calculation": ["VASP, BEEF-vdW single point, 3 runs (6 atoms): from 30 s (54 k-points, spin-polarised, light settings) to 36 s (224 k-points) on 16 vCPUs, summing to 98 s.", "The learned potential PET-OMat, finite-difference Hessian to precondition DFT's relaxation (6 atoms): 10 s on 4 vCPUs (AMD EPYC).", "VASP, BEEF-vdW relaxation (6 atoms, 108 k-points, 4 steps): 57 s on 16 vCPUs (Intel Xeon).", "VASP, BEEF-vdW single point with band energies (6 atoms, 224 k-points, bands at 313 k-points): 94 s on 16 vCPUs (AMD EPYC).", "Together these used 67 vCPU-minutes."]}}